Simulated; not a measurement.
{"material": "amorphous ScTaO₄ on GaAs", "family": "amorphous insulators on silicon, germanium and other cubic channels", "design": {"channel": "GaAs", "host": "Sc", "guest": "Ta", "share": 0.5, "nitrogen": 0}, "what": "one cell of amorphous ScTaO₄", "formula": "Sc17Ta17O68", "method": "Quenched from the melt with the learned potential PET-MAD, which also gave the vibrations, and relaxed with its cell in r²SCAN (our DFT code). The gap with vibrations is from one snapshot, so its difference from the gap at rest is noisy. A gap is at Γ. It passes over one filled level for every 20 anions, and up to as many empty ones that are spread over fewer than ten atoms. The optical permittivity is from r²SCAN in VASP.", "check_against_measurements": {"summary": "This method failed its check, against internal photoemission from one group on 12 channels and photoemission from seven groups on silicon. Between channels, a change in the insulator's conduction edge over the channel's valence edge was 0.68 eV off (root mean square), where 0.5 was allowed and predicting no change gives 0.70. A change of insulator was 0.69 eV off for electrons, against 0.64, and 0.87 for holes, against 0.92. Without silica, both were about twice as far off as predicting no change. Against internal photoemission, the conduction edges of insulators other than silica lay 0.5 eV too low on silicon, on average, and 0.5 eV too high on germanium. Barriers for holes were 0.7 eV too high on average, and Al₂O₃'s and HfO₂'s on silicon 0.9 to 2.3 eV too high. Nine of the alloy channels weren't compared, SiGe among them. The channel's gap, which the barrier for electrons subtracts, is unchecked, as are the density, the permittivity and the bonds.", "properties": {}}, "caveats": ["By our own rule, a cell is partly crystallised if its cations' strongest Bragg peak is over half a perfect crystal's. Glassy ones have 0.15 to 0.4 of it, and some lie between.", "The hybrid's gaps of these glasses can miss those of real films by about 2 eV either way. Silica's is 9.9 eV against a measured 8.9 (Afanas'ev and Stesmans, 2000)."], "quench_ps": 13.8, "partly_crystallised": false, "density_g_cm3": 5.57, "optical_permittivity_zz": 3.918, "gap_ev": {"r2scan": 3.809, "hse06": 4.885, "dielectric_dependent_pbe0": 5.704, "dielectric_dependent_pbe0_with_vibrations": 5.542}, "cations": {"Sc": {"anions_around": 5.647, "median_bond_angstrom": 2.088}, "Ta": {"anions_around": 5.588, "median_bond_angstrom": 1.976}}, "largest_force_left_ev_angstrom": 0.058, "structure_from_learned_potential": {"lattice_angstrom": [[11.371, 0.0, 0.0], [0.0, 11.371, 0.0], [0.0, 0.0, 11.371]], "sites_fractional": [["Sc", 0.9056, 0.7396, 0.8438], ["Sc", 0.0357, 0.4102, 0.14], ["O", 0.9402, 0.3283, 0.2484], ["O", 0.452, 0.759, 0.4755], ["Ta", 0.7482, 0.5128, 0.9925], ["O", 0.0654, 0.0125, 0.585], ["O", 0.3963, 0.8723, 0.2785], ["Ta", 0.8628, 0.2143, 0.6188], ["O", 0.2521, 0.7949, 0.097], ["O", 0.3758, 0.1343, 0.3839], ["Sc", 0.868, 0.2625, 0.9452], ["O", 0.1655, 0.2249, 0.3814], ["O", 0.7617, 0.6752, 0.917], ["Ta", 0.1169, 0.9524, 0.7364], ["Ta", 0.161, 0.3639, 0.5201], ["Sc", 0.0308, 0.431, 0.8046], ["O", 0.7611, 0.8323, 0.7428], ["O", 0.076, 0.7876, 0.2802], ["O", 0.556, 0.0619, 0.2338], ["O", 0.0352, 0.6276, 0.7883], ["Sc", 0.7955, 0.9865, 0.8394], ["O", 0.8592, 0.8403, 0.2032], ["O", 0.8962, 0.6467, 0.3303], ["O", 0.0017, 0.286, 0.5305], ["O", 0.7521, 0.1366, 0.9195], ["O", 0.2752, 0.0314, 0.6994], ["O", 0.0906, 0.9731, 0.1013], ["O", 0.13, 0.4714, 0.638], ["Sc", 0.6191, 0.7729, 0.8438], ["O", 0.394, 0.4121, 0.9915], ["Ta", 0.9417, 0.6977, 0.1787], ["Ta", 0.4476, 0.2732, 0.9242], ["O", 0.4161, 0.6314, 0.1635], ["Ta", 0.4731, 0.9998, 0.361], ["Ta", 0.9218, 0.0117, 0.1312], ["O", 0.8467, 0.576, 0.1126], ["O", 0.388, 0.9616, 0.5161], ["O", 0.9343, 0.2719, 0.7629], ["O", 0.1703, 0.3292, 0.8191], ["Ta", 0.2472, 0.1918, 0.7754], ["Ta", 0.2793, 0.2292, 0.2589], ["O", 0.7761, 0.0895, 0.1816], ["O", 0.2116, 0.2244, 0.6096], ["O", 0.409, 0.233, 0.7626], ["Ta", 0.4803, 0.3923, 0.4194], ["O", 0.0794, 0.686, 0.5036], ["O", 0.9775, 0.0397, 0.3014], ["O", 0.5345, 0.1861, 0.0242], ["O", 0.5098, 0.5538, 0.3827], ["O", 0.9734, 0.1584, 0.0525], ["Sc", 0.9761, 0.2119, 0.3597], ["O", 0.9694, 0.8994, 0.7888], ["Sc", 0.2126, 0.9157, 0.222], ["Ta", 0.4244, 0.5799, 0.0096], ["O", 0.987, 0.4088, 0.9708], ["O", 0.126, 0.4643, 0.3885], ["Ta", 0.1267, 0.6321, 0.3555], ["O", 0.7598, 0.3578, 0.041], ["O", 0.3951, 0.3476, 0.2718], ["Sc", 0.152, 0.1273, 0.0335], ["O", 0.7904, 0.4583, 0.8269], ["O", 0.6198, 0.5986, 0.7287], ["O", 0.7462, 0.3274, 0.6268], ["O", 0.0061, 0.7324, 0.0105], ["O", 0.6183, 0.0023, 0.447], ["O", 0.6079, 0.7557, 0.2802], ["O", 0.5709, 0.3642, 0.8365], ["Sc", 0.767, 0.7606, 0.3669], ["Ta", 0.3738, 0.824, 0.6155], ["Sc", 0.7225, 0.8982, 0.5826], ["O", 0.6392, 0.9287, 0.9264], ["O", 0.2002, 0.8306, 0.6377], ["O", 0.1871, 0.9624, 0.3887], ["O", 0.5944, 0.2802, 0.3899], ["O", 0.2561, 0.5944, 0.9552], ["O", 0.2824, 0.6606, 0.351], ["O", 0.8662, 0.9397, 0.9964], ["O", 0.1207, 0.0847, 0.8485], ["O", 0.2785, 0.0867, 0.1735], ["O", 0.5131, 0.8319, 0.6985], ["Sc", 0.0206, 0.9159, 0.4246], ["Sc", 0.2427, 0.0694, 0.5146], ["Sc", 0.5454, 0.632, 0.5688], ["Ta", 0.4566, 0.7079, 0.308], ["O", 0.1939, 0.8386, 0.855], ["O", 0.8493, 0.8823, 0.4659], ["O", 0.3442, 0.6583, 0.6397], ["O", 0.5914, 0.5344, 0.0274], ["O", 0.3043, 0.1797, 0.9462], ["O", 0.6813, 0.732, 0.5185], ["Sc", 0.6503, 0.0594, 0.0465], ["Sc", 0.6936, 0.1393, 0.3386], ["O", 0.8263, 0.1727, 0.4512], ["O", 0.8003, 0.0683, 0.6688], ["Sc", 0.1596, 0.6513, 0.6566], ["O", 0.1747, 0.2894, 0.1425], ["Ta", 0.6551, 0.4371, 0.7224], ["Ta", 0.1715, 0.7343, 0.9759], ["O", 0.0795, 0.582, 0.1888], ["O", 0.3317, 0.3798, 0.4954], ["O", 0.5541, 0.4459, 0.5751], ["O", 0.4701, 0.6988, 0.9135]]}, "structure_after_r2scan": {"lattice_angstrom": [[11.702, -0.448, 0.268], [-0.448, 11.27, 0.051], [0.268, 0.051, 11.162]], "sites_fractional": [["Sc", 0.8796, 0.7672, 0.9308], ["Sc", 0.0812, 0.4143, 0.1402], ["O", 0.9646, 0.3198, 0.2317], ["O", 0.4399, 0.7794, 0.4761], ["Ta", 0.721, 0.526, 0.9924], ["O", 0.0672, 0.9789, 0.5813], ["O", 0.3821, 0.8821, 0.2659], ["Ta", 0.8666, 0.2478, 0.6235], ["O", 0.2498, 0.8008, 0.0706], ["O", 0.3789, 0.1204, 0.3549], ["Sc", 0.8736, 0.2819, 0.977], ["O", 0.1794, 0.2125, 0.3779], ["O", 0.7152, 0.6997, 0.9347], ["Ta", 0.1104, 0.9011, 0.7253], ["Ta", 0.1878, 0.3478, 0.5207], ["Sc", 0.0786, 0.3988, 0.82], ["O", 0.7383, 0.8658, 0.7491], ["O", 0.0375, 0.7571, 0.3312], ["O", 0.5655, 0.0873, 0.2355], ["O", 0.1232, 0.5768, 0.8382], ["Sc", 0.7771, 0.0098, 0.8482], ["O", 0.8732, 0.8454, 0.2037], ["O", 0.8083, 0.6434, 0.3171], ["O", 0.019, 0.2864, 0.5396], ["O", 0.7541, 0.1553, 0.9389], ["O", 0.2836, 0.9904, 0.6909], ["O", 0.0859, 0.982, 0.106], ["O", 0.1796, 0.4434, 0.6531], ["Sc", 0.5987, 0.7896, 0.8467], ["O", 0.3752, 0.3981, 0.9549], ["Ta", 0.9242, 0.6857, 0.2071], ["Ta", 0.4446, 0.2651, 0.9001], ["O", 0.4306, 0.6454, 0.1619], ["Ta", 0.491, 0.9875, 0.3532], ["Ta", 0.9241, 0.0166, 0.1319], ["O", 0.8421, 0.6158, 0.0754], ["O", 0.3968, 0.9794, 0.5074], ["O", 0.9294, 0.298, 0.7749], ["O", 0.1649, 0.2578, 0.8466], ["Ta", 0.2554, 0.1458, 0.7632], ["Ta", 0.2974, 0.2245, 0.2505], ["O", 0.7816, 0.09, 0.1812], ["O", 0.212, 0.1967, 0.6052], ["O", 0.4063, 0.2182, 0.736], ["Ta", 0.4941, 0.4064, 0.4039], ["O", 0.0791, 0.6158, 0.535], ["O", 0.9715, 0.0525, 0.2987], ["O", 0.5301, 0.2015, 0.0112], ["O", 0.5029, 0.5786, 0.3771], ["O", 0.979, 0.155, 0.0381], ["Sc", 0.9892, 0.2203, 0.3607], ["O", 0.981, 0.8089, 0.7806], ["Sc", 0.2251, 0.9253, 0.1934], ["Ta", 0.4078, 0.5604, 0.0171], ["O", 0.0123, 0.4021, 0.985], ["O", 0.1564, 0.4467, 0.3847], ["Ta", 0.1224, 0.6169, 0.3775], ["O", 0.7635, 0.385, 0.0565], ["O", 0.4099, 0.3564, 0.258], ["Sc", 0.1564, 0.1368, 0.0193], ["O", 0.7675, 0.4927, 0.8316], ["O", 0.6093, 0.617, 0.724], ["O", 0.7662, 0.3689, 0.6204], ["O", 0.0246, 0.7305, 0.0312], ["O", 0.6281, 0.0208, 0.4453], ["O", 0.5787, 0.8312, 0.29], ["O", 0.5685, 0.3599, 0.8074], ["Sc", 0.7358, 0.7961, 0.3572], ["Ta", 0.37, 0.8454, 0.6233], ["Sc", 0.7144, 0.9216, 0.5843], ["O", 0.6271, 0.9466, 0.9421], ["O", 0.2005, 0.8054, 0.6042], ["O", 0.1742, 0.9577, 0.3631], ["O", 0.6067, 0.3046, 0.3753], ["O", 0.2381, 0.563, 0.0406], ["O", 0.2719, 0.677, 0.348], ["O", 0.8704, 0.9355, 0.9816], ["O", 0.1223, 0.0294, 0.8367], ["O", 0.2868, 0.092, 0.1477], ["O", 0.5038, 0.859, 0.7066], ["Sc", 0.0074, 0.9191, 0.4173], ["Sc", 0.245, 0.0554, 0.4863], ["Sc", 0.5266, 0.6471, 0.5702], ["Ta", 0.4366, 0.7242, 0.307], ["O", 0.2102, 0.7917, 0.8234], ["O", 0.8381, 0.8985, 0.4611], ["O", 0.3609, 0.6672, 0.6518], ["O", 0.5646, 0.5113, 0.0346], ["O", 0.3177, 0.1396, 0.9263], ["O", 0.6574, 0.7621, 0.5156], ["Sc", 0.637, 0.0808, 0.058], ["Sc", 0.7041, 0.162, 0.339], ["O", 0.832, 0.2021, 0.4519], ["O", 0.7993, 0.0983, 0.6758], ["Sc", 0.1901, 0.6341, 0.6785], ["O", 0.1956, 0.2852, 0.1354], ["Ta", 0.6554, 0.461, 0.7071], ["Ta", 0.1708, 0.7013, 0.9676], ["O", 0.0379, 0.5663, 0.2306], ["O", 0.3534, 0.3625, 0.4901], ["O", 0.5615, 0.4629, 0.5609], ["O", 0.4417, 0.6751, 0.9075]]}, "run_times": ["r²SCAN and HSE06 on the channel's crystal in our DFT code (8 atoms): 46 s on 16 vCPUs (Intel Xeon).", "melt, quench and vibrations of the glass with PET-MAD, 6 runs (102 atoms): 1,487 to 1,581 s each on 4 vCPUs (AMD EPYC).", "r²SCAN relaxation of the glass in our DFT code, 6 runs (102 atoms): 207 to 460 s each on 16 vCPUs (AMD EPYC).", "levels of the glass in our DFT code, once with HSE06 and twice with dielectric-dependent PBE0, 6 runs (102 atoms): 228 to 411 s each on 16 vCPUs (AMD EPYC).", "melt and quench of the insulator on the channel with PET-MAD, 10 runs (226 atoms): 925 to 1,587 s each on 16 vCPUs (AMD EPYC, Intel Xeon).", "r²SCAN relaxation of the stack in our DFT code, 10 runs (226 atoms): 257 to 800 s each on 16 vCPUs (AMD EPYC, Intel Xeon)."]}